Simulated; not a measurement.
{"formula": "Sc2Zn5In", "space_group": "Amm2", "property": "surface energy and work function", "of": {"face": "(0 1 1)", "terminations": ["Zn, with Zn at 0.16 Å and Zn at 0.86 Å beneath it as cut", "Zn, with In at 0.29 Å beneath it as cut"]}, "method": {"name": "r²SCAN on a slab", "program": "dft", "known_error": "In our r²SCAN tests, work functions were 0.2 eV too low on average and up to 0.7 (37 faces of 16 crystals), and five elements' mean surface energies within 21% of measurement; compounds' are untested."}, "notes": ["The surface stress is rough: in our test on one face of a metal, it went from 0.8 to 1.9 N/m with the mesh and the thickness.", "The cut breaks 19.3 Zn–Zn (2.64 to 2.93 Å), 11.6 Sc–Zn (2.96 to 3.16 Å), 11.6 Zn–In (2.76 to 2.95 Å) and 3.9 Sc–In (3.16 Å) bonds per nm², for the two new faces together.", "The slab's two sides differ, so its energy and stress are their means, and any pair of numbers is in the order of the terminations.", "The slab is bare and stoichiometric. A learned potential (PET-OMat) chose its cut and starting positions, from which r²SCAN relaxed it, with its middle held. A reconstruction may have been missed, and no other thickness was tried."], "caution": "The crystal's structure or ground state is in some doubt; see the notes after the results.", "structure": {"cell": {"a": 4.395, "b": 6.294, "c": 9.963}, "sites": [["Sc", "2a", 0, 0, 0], ["Sc", "2b", 0.5, 0, 0.2789], ["Zn", "2a", 0, 0, 0.4665], ["Zn", "4d", 0, 0.2731, 0.2235], ["Zn", "4e", 0.5, 0.2101, 0.5453], ["In", "2b", 0.5, 0, 0.81]], "relaxed_in": "r²SCAN", "starting_structure": "a calculated one from the Open Quantum Materials Database", "slab": {"atoms": 24, "thickness_A": 16.0, "surface_cell": {"a": 4.4, "b": 5.89, "gamma": 90.0}}}, "values": {"mean_surface_energy_J_per_m2": 0.99, "work_function_eV": [4.31, 4.14], "mean_tensile_surface_stress_averaged_over_directions_N_per_m": 1.4, "outer_atoms_move_out_from_slab_middle_A": [{"Zn": -0.09}, {"Zn": -0.31}]}, "ground_state": {"method": "r²SCAN", "program": "dft", "energy_above_hull_meV_per_atom": 61, "magnetic_order": "none"}, "notes_on_the_results": {"notes": ["The remaining notes are on the crystal's structure and ground state.", "The crystal's relaxation moved far from the starting structure."]}, "run_times": {"this_property": ["The learned potential PET-OMat, first guess at the structure, which DFT may not use (8 atoms): 12 s on 4 vCPUs (AMD EPYC).", "The learned potential PET-OMat, screening and relaxations of candidate slabs, 3 runs (at most 112 atoms): from 20 s (1 face) to 2.2 min (12 faces) on 16 vCPUs (Intel Xeon), summing to 3.3 min.", "r²SCAN relaxation in a fixed cell, 3 runs (24 atoms, cell with vacuum): from 47 s (49 k-points, 5 steps) to 79 s (54 k-points, 4 steps) on 16 vCPUs (Intel Xeon), summing to 3.0 min.", "r²SCAN single point, 6 runs: from 26 s (24 atoms, 100 k-points, cell with vacuum) to 70 s (24 atoms, 117 k-points, cell with vacuum) on 16 vCPUs, summing to 4.2 min.", "Together these used 2.8 vCPU-hours.", "These runs were for 3 cuts of its faces together."]}}